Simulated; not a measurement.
{"defect": "a dangling bond on Ga, backed by three N", "passivant": "Mg in place of the Ga", "place": "0.6 Å into the GaN from interface 1, the Ga face, (0001), of GaN under Si₃N₄", "stack": "Si₃N₄ on the polar faces of GaN", "series": ["one dangling bond's passivants (at H160, a dangling bond on Ga, backed by three N) in a stack of Si₃N₄ on the polar faces of GaN, by the passivant", "Mg in place of the Ga on the dangling bonds in a stack of Si₃N₄ on the polar faces of GaN", "Mg in place of the X (X is the site's own atom), at the dangling bond that H160 leaves in a stack of Si₃N₄ on the polar faces of Al₀.₂₅Ga₀.₇₅N, and in stacks of the same bonding, by the channel's share of Al"], "model": "The clean cell has 292 atoms and is 11.5 × 11.5 Å in the plane. It repeats 12 Å of GaN and 11 Å of amorphous Si₃N₄, with no vacuum. In the plane the GaN has r²SCAN's lattice constant (a = 3.184 Å). The film is one small network of about 3.0 g/cm³, which stands in for the glass. 10% of its atoms are H, which its band edges and permittivity leave out. Interface 1 has 13 Ga–N bonds to the film. Interface 2 has seven N–Si bonds to the film, with three threefold N atoms left unbonded to it. Both faces' bonding was chosen by counting electrons, to fill every bond and to offset the crystal's polarisation. In r²SCAN the highest filled level, which lies mostly on N in the film, is 0.4 eV over the channel's valence edge. The cell has one twofold N atom, five fourfold N atoms and one fivefold Si atom. The cell is one of 48 networks that were annealed by switching bonds under a model of springs, with 21 H atoms on chosen sorts of site. The learned potential PET-MAD relaxed the lowest, and r²SCAN chose among eight for a low energy, a clean gap, a small field in the channel and a usual density. The cell was aged until 47 anneals and pushes with PET-MAD proposed nothing that r²SCAN put 0.01 eV lower. r²SCAN then relaxed its atoms and its period. A real interface has many local structures, and this is only one.", "method": "Plane-wave PAW DFT in our DFT code, with waves that fade out about a cutoff of 510 eV and end at 561, the one k-point (¼, ¼, ¼) and 0.01 eV of Gaussian smearing. The meta-GGA r²SCAN and the screened hybrid HSE06 each relaxed all the atoms, at a fixed lattice. The learned potential PET-MAD, which knows no charge, relaxed 12 starts of the bare defect and 17 with the passivant, and proposed their forms. Rough neutral single points, and then the relaxed states' orbitals, suggested which charges could be stable with the Fermi level between about 0.0 and 4.8 eV on HSE06's scale below. No charge past ±4 was tried, nor past ±2 in a cell that differs from the clean one only by an O atom or an added H. r²SCAN relaxed the likeliest forms, and any that were built by rule, with the charge +1, 0 or −1 when bare and +2, 0, −1 or −2 with the passivant. HSE06 relaxed the lowest of them, and further starts. Each charge's lowest state was then solved again with a free spin and a search for lower electronic states. A charge counts only if it stays at the defect, and its periodic images are removed by this study's own solution of Komsa and Pasquarello's model for layered dielectrics. The single points are only of the charges that HSE06 holds. So small a cell can't show a shallow level. A layer's band edges are calculated apart, in the same functional on a k-mesh, and lined up by the potential at its inner atoms. They are the bulk material's, and lack a thin layer's confinement, though a monolayer's are those of the lone sheet. A crystal's have r²SCAN's shift from spin–orbit coupling, which nothing else has, and a glass's lie in the tails of its bands. No energy has vibrations or temperature.", "known_errors": "Against 10 measured activation energies of H₂'s reaction with dangling bonds and of the H's loss, with zero-point terms, HSE06 was 0.35 eV off on average (16% of their size). That missed our marks, but beat predicting no change between like cases. The others' mean misses were: HISS 0.36 eV (17%), r²SCAN 0.39 eV (18%). At the Si and Ge of a channel, its barriers counted from H₂ in the gas were on average 0.33 eV too low (21%), and its energies to free an H atom 0.48 eV too high (18%). Some of the measured barriers count from H₂ dissolved in the oxide, which could move that first error by 0.1 eV (6%) either way. Those are all in Si, SiGe, SiC or SiO₂, and no other material's, passivant's or step's energy was checked. r²SCAN's anharmonic X–H stretches were on average 2.6% from 12 measured ones, some of them on free surfaces. That failed our check, as it did no better between like cases than predicting no change. Against 10 measured levels of dangling bonds at Si and SiC under SiO₂, HSE06 was 0.58 eV off on average (28% of the gap). That failed our check, as it did no better between like cases than predicting no change. On Si its +1/0 levels were on average 0.31 eV too low (28%), and its 0/−1 levels 0.13 eV too high (12%). On SiC those of a C adatom over a second-layer C, which may not be the measured centre, were 2.01 eV too high (62%). On the hollow site, which was tried afterwards, its +1/0 level was 0.43 eV too low (13%), and its 0/−1 level 0.92 eV too high (28%). Against 46 measured levels of main-group defects in bulk crystals, placed in the middle of such stacks' channels, HSE06 gave a value for 43, and was 0.13 eV off on average (7% of the gap). That missed our marks, but beat predicting no change between like cases. Against 24 measured levels of transition metals placed likewise, HSE06 was 0.18 eV off on average (13% of the gap). That passed our check. Against 9 measured levels in insulators, which are less surely assigned, HSE06 gave a value for 7, and was 0.54 eV off on average (8% of the insulator's calculated gap), mostly too low. That missed our marks, but beat predicting no change between like cases. Against 36 measured valence offsets at insulators, HSE06 was 0.73 eV off on average (36% of their size), mostly too low. That missed our marks, but beat predicting no change between like cases. HSE06's isotropic hyperfine couplings were a median of 22% from 9 measured ones. That missed our marks, but beat predicting no change between like cases. This stack's HSE06 barrier for holes from amorphous Si₃N₄ into GaN, at its (0001) face, is 0.10 eV (23%) over the median of 4 laboratories' measurements, which span 1.6 eV. This stack's HSE06 barrier for holes from GaN into amorphous Si₃N₄, at its (000-1) face, is 0.51 eV (11% of the latter layer's calculated gap) under the median of 2 laboratories' measurements. At the nitride's K centre (a dangling bond on Si with three N behind it), HSE06 had the neutral's spin on that Si, as measured, at 6 of 6 sites, and the measured negative U at 2 of 6 sites (with no value at 1). The mean of its two levels was 1.22 eV too low (27% of the gap). This is no independent check. A 4×4 k-mesh moved r²SCAN's formation energies of seven defects by up to 0.03 eV (about 1%) in a stack on Si that is 12 Å wide, and a Si vacancy's by 0.18 eV (about 5%) in one of 11 Å. The search for forms had one round unless the method says two, and it can miss a lower one, above all in a glass. After one round, a harder search put some charge over 0.1 eV lower in r²SCAN in 18 of 70 random defects, by 0.55 eV on average (19% of those formation energies) and up to 1.3. After two, a third round did so in 8 of 50 others, by 0.47 eV on average (23% of those formation energies) and up to 1.0. A state with fewer than two unpaired electrons had our DFT code's light search for lower electronic states, and its standard one lowered none of 180 such states. In 139 defects, VASP's r²SCAN levels on the same structures differed by 0.02 eV on average (0.8% of the first layer's HSE06 gap). In 73 cases drawn at random, a wider search from another seed found a passivated form over 0.1 eV lower in r²SCAN for 21, by up to 3.44 eV (74% of its binding energy). In 69 cases, VASP's r²SCAN binding energy on the same structures differed by 0.03 eV on average (0.5%).", "notes": ["Where a charge has rebonded, that goes into its binding and reaction energies too.", "In HSE06 the valence band of amorphous Si₃N₄ reaches into the gap of GaN, to 0.53 eV, so a level or a Fermi level under that lies in that band.", "Bare: In HSE06's charge −1 every held start rebonded, so that the defect left the site at which it was made, or spread into the glass. A level to a charge that stayed includes that rearrangement, which needn't be undone when the carrier returns.", "With the passivant: In HSE06's charge −2 every held start rebonded, so that the defect left the site at which it was made, or spread into the glass. A level to a charge that stayed includes that rearrangement, which needn't be undone when the carrier returns.", "With the passivant: At a level outside the gap of GaN, one of the two charges would in time give its carrier to those bands. It stays at the defect here, since this thin cell's gap is wider or its own atoms hold it."], "conventions": "Edges, levels and orbitals count from each functional's own valence edge of GaN, where that layer comes nearest to the bare defect. A built-in field makes that edge vary with depth, which moves any energy that changes the charge. A binding energy is what it takes to remove the passivant, and a reaction energy is negative where passivation gives energy off. A solid element has its r²SCAN structure, a dense k-mesh, and no spin unless it's Cr, Mn, Fe, Co or Ni. A hybrid's energy for a metal is a doubtful zero, as the program often warned there of an unstable state, and its search lowered Co and Ni by 0.1 to 0.3 eV an atom. An energy at an edge or at mid-gap has the Fermi level there in GaN, and each defect in its lowest held charge. Atoms keep their numbers in the clean stack, added ones follow those, and z runs across the layers. Each near atom is at its periodic image nearest the defect, so a bond may cross the cell's edge. An IAO charge is an atom's charge in our DFT code's intrinsic atomic orbitals.", "band_edges_eV": {"HSE06": {"GaN": {"valence": 0.0, "conduction": 3.21}, "amorphous Si₃N₄": {"valence": 0.53, "conduction": 4.98}}, "HISS": {"GaN": {"valence": 0.0, "conduction": 4.06}, "amorphous Si₃N₄": {"valence": 0.43, "conduction": 5.71}}, "TASK": {"GaN": {"valence": 0.0, "conduction": 3.11}, "amorphous Si₃N₄": {"valence": 0.61, "conduction": 5.12}}, "r²SCAN": {"GaN": {"valence": 0.0, "conduction": 2.36}, "amorphous Si₃N₄": {"valence": 0.59, "conduction": 4.15}}, "G₀W₀ from HSE06, in the bulk crystal, on HSE06's scale, with no like correction to the defect's levels": {"known_error": "G₀W₀'s edges aren't shown to be better than the hybrids'. It has no vertex terms or vibrations, its gap of Si is 1.41 eV, or 26% over the 1.12 measured at room temperature, and a start from r²SCAN made seven crystals' gaps 6 to 15% narrower.", "GaN": {"valence": -0.8, "conduction": 3.11}}}, "reaction_energy_at_mid-gap_eV": {"exchanging atoms with hcp Mg and α-Ga": {"HSE06": -0.54, "HISS": -0.68, "r²SCAN": -0.81}}, "effect on the gap of GaN": {"bare, it has a deep level in the gap, with a charge that has rebonded; with the passivant, it has a deep level in the gap, with a charge that has rebonded": ["HSE06", "HISS", "TASK"], "bare, it has a deep level in the gap, with a charge that has rebonded; with the passivant, it is neutral across the gap": ["r²SCAN"]}, "lowest_held_charges_as_the_Fermi_level_rises_through_that_gap": {"bare": {"HSE06": ["+1", "−1"], "HISS": ["+1", "−1"], "TASK": ["+1", "−1"], "r²SCAN": ["+1", "−1"]}, "passivated": {"HSE06": ["0", "−2"], "HISS": ["0", "−2"], "TASK": ["0", "−2"], "r²SCAN": ["0"]}}, "charge_transition_levels_eV": {"bare": {"+1/0, which are never the lowest together in HSE06": {"HSE06": 2.65, "HISS": 3.12, "TASK": 2.13, "r²SCAN": 1.97}, "+1/−1": {"HSE06": 2.44, "HISS": 2.9, "TASK": 1.99, "r²SCAN": 1.8}, "0/−1, which are never the lowest together in HSE06": {"HSE06": 2.22, "HISS": 2.69, "TASK": 1.85, "r²SCAN": 1.63}}, "passivated": {"0/−1, which are never the lowest together in HSE06": {"HSE06": 3.47, "HISS": 4.02, "TASK": 3.1, "r²SCAN": 2.76}, "0/−2": {"HSE06": 3.19, "HISS": 3.65, "TASK": 2.84, "r²SCAN": 2.56}, "−1/−2, which are never the lowest together in HSE06": {"HSE06": 2.91, "HISS": 3.27, "TASK": 2.59, "r²SCAN": 2.36}}}, "agreement_of_the_functionals": {"all_give_the_reaction_with_the_elements_one_sign": true}, "bare_at_mid-gap_in_HSE06": [{"charge": "+1", "net_spin_moment_mu_B": 0, "atoms": [{"atom": "Ga137", "bonds_angstrom": {"N121": 1.865, "N132": 1.881, "N124": 1.884}, "bond_angles_degrees": [116.4, 119.1, 120.2], "iao_charge": 0.93, "iao_charge_in_the_clean_stack": 0.71}], "largest_move_of_a_host_atom_angstrom": {"within 5 Å": 0.46, "beyond": 0.09}, "included_correction_for_periodic_images_eV": 0.11}], "passivated_in_HSE06": [{"charge": "0", "net_spin_moment_mu_B": 0, "atoms": [{"atom": "Mg293", "bonds_angstrom": {"N121": 1.977, "N132": 1.993, "N124": 2.0}, "bond_angles_degrees": [113.0, 114.5, 116.9], "iao_charge": 1.63}], "new_bonds_angstrom": {"N121–Mg293": 1.98, "N124–Mg293": 2.0, "N132–Mg293": 1.99}, "largest_move_of_a_host_atom_angstrom": {"within 5 Å": 0.18, "beyond": 0.1}, "included_correction_for_periodic_images_eV": 0.0, "near_atoms_angstrom": {"Mg293": [0.0, 0.0, 0.0], "N121": [-1.86, -0.52, -0.41], "N132": [1.33, -1.38, -0.54], "N124": [0.44, 1.9, -0.44], "Ga106": [-1.8, -0.49, -2.36], "N92": [-0.02, 0.04, -3.02], "Ga109": [0.43, 1.85, -2.4], "Ga117": [1.32, -1.28, -2.45], "Ga139": [3.01, -0.76, 0.09], "Ga142": [-2.12, -2.28, 0.34], "Ga140": [2.21, 2.31, 0.13], "Ga136": [-3.13, 0.79, 0.2], "Ga144": [0.92, -3.14, 0.09], "Ga138": [-0.86, 3.15, 0.28], "N272": [2.62, -0.79, 1.95], "N126": [-0.88, -3.56, -0.47], "N127": [3.52, 1.05, -0.48]}}, {"charge": "−1", "net_spin_moment_mu_B": 1, "atoms": [{"atom": "Mg293", "bonds_angstrom": {"N121": 2.037, "N124": 2.037, "N132": 2.039}, "bond_angles_degrees": [105.1, 108.5, 111.8], "iao_charge": 1.57}, {"atom": "Si201", "bonds_angstrom": {"N272": 1.79, "N278": 1.857, "N241": 1.887, "N157": 2.146}, "bond_angles_degrees": [86.6, 90.5, 98.7, 101.9, 122.8, 134.9], "iao_charge": 1.01, "iao_charge_in_the_clean_stack": 1.39}], "new_bonds_angstrom": {"N121–Mg293": 2.04, "N124–Mg293": 2.04, "N132–Mg293": 2.04}, "largest_move_of_a_host_atom_angstrom": {"within 5 Å": 0.18, "beyond": 0.07}, "hirshfeld_spins": {"Si201": 0.38, "Mg293": 0.13, "N157": 0.11, "N272": 0.08}, "hyperfine_couplings_MHz": [{"atom": "Si201", "isotope": "Si-29", "isotropic": -630.3, "principal_values": [-700.9, -595.7, -594.4]}, {"atom": "N157", "isotope": "N-14", "isotropic": 66.7, "principal_values": [61.3, 61.7, 77.3]}, {"atom": "Si215", "isotope": "Si-29", "isotropic": -47.8, "principal_values": [-53.4, -45.1, -44.9]}, {"atom": "N272", "isotope": "N-14", "isotropic": 37.4, "principal_values": [33.9, 34.2, 44.3]}], "localised_orbitals": [{"eV": 2.29, "spin": "up", "filling": 1.0, "share_on_the_near_atoms": 0.63, "largest_shares": {"Si201": 0.35, "Mg293": 0.14, "N157": 0.1, "N272": 0.09}}], "included_correction_for_periodic_images_eV": 0.09}, {"charge": "−2", "net_spin_moment_mu_B": 0, "atoms": [{"atom": "Mg293", "bonds_angstrom": {"N121": 2.031, "N124": 2.047, "N132": 2.075, "Si201": 2.651}, "bond_angles_degrees": [87.9, 105.0, 107.6, 109.7, 109.9, 132.9], "iao_charge": 1.56}, {"atom": "N157", "bonds_angstrom": {"H158": 1.016, "Si214": 1.732, "Ga140": 1.914}, "bond_angles_degrees": [112.2, 112.4, 116.9], "iao_charge": -0.95, "iao_charge_in_the_clean_stack": -0.85}, {"atom": "Si201", "bonds_angstrom": {"N272": 1.711, "N241": 1.798, "Mg293": 2.651}, "bond_angles_degrees": [97.2, 108.4, 143.1], "iao_charge": 0.6, "iao_charge_in_the_clean_stack": 1.39}, {"atom": "N278", "bonds_angstrom": {"Si231": 1.647, "Si215": 1.673}, "bond_angles_degrees": [92.0], "iao_charge": -1.22, "iao_charge_in_the_clean_stack": -1.15}], "new_bonds_angstrom": {"N121–Mg293": 2.03, "N124–Mg293": 2.05, "N132–Mg293": 2.08, "Si201–Mg293": 2.65}, "broken_bonds_angstrom": {"N157–Si201": 2.79, "Si201–N278": 3.11}, "largest_move_of_a_host_atom_angstrom": {"within 5 Å": 1.15, "beyond": 0.29}, "included_correction_for_periodic_images_eV": 0.41}], "charges_tried_and_not_held_with_the_passivant": {"r²SCAN": {"+2": "a hole lay in the stack's own filled states, wholly or in part"}}, "run_times": ["r²SCAN relaxation in our DFT code, 6 runs (291 to 292 atoms): 60 to 238 s each on 16 vCPUs (AMD EPYC).", "search of the defect's forms with the learned potential PET-MAD, 2 runs (291 atoms): 215 to 242 s each on 16 vCPUs (AMD EPYC, Intel Xeon).", "r²SCAN single point with a search for lower states in our DFT code, 4 runs (291 to 292 atoms): 124 to 374 s each on 16 vCPUs (AMD EPYC, Intel Xeon).", "r²SCAN rough single points on the proposed forms in our DFT code, 3 runs (291 atoms): 83 to 193 s each on 16 vCPUs (AMD EPYC, Intel Xeon).", "HSE06 relaxation in our DFT code (292 atoms): 520 s on 16 vCPUs (AMD EPYC).", "HSE06 single point with a search for lower states in our DFT code (292 atoms): 599 s on 32 vCPUs (AMD EPYC).", "HSE06 relaxation in our DFT code, 3 runs (291 atoms): 26 to 31 s each on one H200.", "HSE06 single point with a search for lower states in our DFT code, 3 runs (291 atoms): 40 to 67 s each on one H200.", "HISS single point with a search for lower states in our DFT code, 3 runs (291 atoms): 64 to 103 s each on one H200.", "HISS single point with a search for lower states in our DFT code (292 atoms): 620 s on 32 vCPUs (AMD EPYC).", "TASK single point with a search for lower states in our DFT code, 4 runs (291 to 292 atoms): 135 to 560 s each on 16 vCPUs (AMD EPYC, Intel Xeon).", "r²SCAN relaxation in our DFT code, 8 runs (291 to 292 atoms): 12 to 27 s each on one H100.", "r²SCAN single point with a search for lower states in our DFT code, 3 runs (291 atoms): 13 to 22 s each on one H100.", "HSE06 relaxation in our DFT code, 3 runs (291 atoms): 17 to 27 s each on one H100.", "HSE06 single point with a search for lower states in our DFT code, 3 runs (291 atoms): 41 to 56 s each on one H100.", "HISS single point with a search for lower states in our DFT code, 3 runs (291 atoms): 59 to 81 s each on one H100.", "TASK single point with a search for lower states in our DFT code, 3 runs (291 atoms): 13 to 16 s each on one H100."]}